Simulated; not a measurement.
{"formula": "VMoPt2", "space_group": "P4/mmm", "property": "electric field gradients and quadrupole couplings", "method": {"name": "r²SCAN", "program": "dft", "known_error": "These runs use the DFT code's usual PAW data, as the ground state did."}, "notes": ["The gradients are for atoms at rest. Vzz is the tensor's principal value of largest size. A coupling is the size of eQVzz/h, for the isotope's tabulated quadrupole moment Q (Stone, IAEA, INDC(NDS)-0833, 2021).", "Spin–orbit coupling is left out, which can move the gradients at and beside Pt. In our tests it moved some heavy elements' by next to nothing, and Bi's in Bi₂Se₃ by over half.", "We haven't compared a gradient at Pt with measurement, so the known error doesn't cover it.", "The gradients are those of the magnetic state, whose order, uneven filling of the orbitals or slight distortion can give a site a gradient or an asymmetry that the structure's symmetry forbids. Where it makes a site's atoms differ, the largest is given. An NQR line leaves out the hyperfine field of that order, which would split it.", "The remaining notes are on the crystal's structure and ground state.", "r²SCAN can give a metal moments that are too large, or that the real one lacks, and can choose the wrong order."], "caution": "Some of these results are doubtful; see the notes after them.", "structure": {"cell": {"a": 3.819, "c": 4.033}, "sites": [["V", "1a", 0, 0, 0], ["Mo", "1c", 0.5, 0.5, 0], ["Pt", "2e", 0, 0.5, 0.5]], "relaxed_in": "r²SCAN", "starting_structure": "a calculated one from the Alexandria database"}, "values": {"sites": {"V": {"Vzz_1e21_V_per_m2": 0.16, "asymmetry": 0.0, "isotope": "51V", "quadrupole_coupling_size_MHz": 0.197, "highest_NQR_line_MHz": 0.042}, "Mo": {"Vzz_1e21_V_per_m2": -0.8, "asymmetry": 0.0, "isotope": "95Mo", "quadrupole_coupling_size_MHz": 0.428, "highest_NQR_line_MHz": 0.128}, "Pt": {"Vzz_1e21_V_per_m2": -7.59, "asymmetry": 0.5, "Vzz_axis": "along c"}}}, "ground_state": {"method": "r²SCAN", "program": "dft", "energy_above_hull_meV_per_atom": 58, "magnetic_order": "ferrimagnetic"}, "notes_on_the_results": {"notes": ["By Löwdin's projections in the DFT code, Pt's d orbitals hold 8.82 electrons, and dxy + dx²−y² − (dxz + dyz)/2 − dz² is −0.02, with z along the axis of Vzz. These counts move charge from anions to cations, so they compare only between sites with like neighbours, and to about 0.03 electron. A positive imbalance makes Vzz more positive, but uneven p orbitals, which aren't counted, often outweigh it.", "The gradient at Pt is what is left of large parts that cancel.", "At V and Mo, a coarser mesh of k-points may change the gradient by up to a quarter, or by 0.04 × 10²¹ V/m² where it is small."]}, "run_times": {"this_property": ["r²SCAN single point with electric field gradients (4 atoms, 16,758 k-points, spin-polarised): 77 s on 16 vCPUs (Intel Xeon).", "r²SCAN single point with electric field gradients on a coarser k-mesh as a check (4 atoms, 6,300 k-points, spin-polarised): 91 s on 4 vCPUs (Intel Xeon).", "r²SCAN single point (4 atoms, 3,456 k-points, spin-polarised): 1.7 min on 4 vCPUs (AMD EPYC).", "Together these used 33 vCPU-minutes."]}}